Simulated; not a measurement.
{"formula": "Hf7Pt3", "space_group": "P6_3mc", "property": "orbital make-up of the electronic states", "method": {"name": "r²SCAN, with Löwdin's projections of the states", "program": "our DFT code", "known_error": "In our tests on 61 crystals, our DFT code and VASP agreed within 0.05 eV on a centre and 1 point on a share nine times in ten, but another choice of orbitals often changes a share by 10 to 60% of itself, and typically moves a centre by 0.1 eV, or by 0.3 for an early metal's d and 0.7 for a metal's p."}, "notes": ["Our DFT code projects the states on free atoms' orbitals, made orthogonal by Löwdin's method, and our own script averages over energy, so counts and shares are approximate.", "A shell's centre is the mean energy of the middle 80% of its filled states, over all its element's atoms, and its marks are the means around their 10% and 90% points. Its count includes its share of the bonds, so a formally empty shell has one too.", "Energies are from the Fermi level, and states are counted down to −12 eV, or −17 for Hf 5d. A shell may have gaps between its marks, so its centre is a mean and needn't be a level. Weight in a distant band can pull a mark far out, and the centre too.", "Densities of states are of both spins, and are converged to about 5%, except beside narrow peaks and in dips. Those at the Fermi level are averaged over about 0.1 eV, so beside a steep edge they take in its tail.", "The rest of the states lies in shells that aren't named, such as most elements' outer s, or in no orbital, as between the atoms. Most metals' empty p shells aren't projected on, so their neighbours' counts and shares take in part of that weight.", "These states are calculated without spin–orbit coupling, which would split Hf 5d and Pt 5d."], "structure": {"cell": {"a": 9.153, "c": 5.798}, "sites": [["Hf", "2b", "1/3", "2/3", 0], ["Hf", "6c", 0.1397, 0.8603, 0.1611], ["Hf", "6c", 0.4599, 0.5401, 0.4525], ["Pt", "6c", 0.1881, 0.8119, 0.7204]], "relaxed_in": "r²SCAN", "starting_structure": "a calculated one from the Alexandria database"}, "values": {"filled_shells": {"Hf 5d": {"electrons_per_atom": 3.0, "centre_eV": -2.06, "lower_mark_eV": -5.1, "upper_mark_eV": -0.3}, "Pt 5d": {"electrons_per_atom": 8.7, "centre_eV": -4.49, "lower_mark_eV": -5.2, "upper_mark_eV": -3.4}}, "states_at_the_fermi_level_per_eV_per_atom": 0.9, "mean_states_per_eV_per_atom_in_ranges_from_the_fermi_level": {"−1.5 to 0 eV": 0.92, "−0.3 to 0 eV": 0.81, "0 to 0.3 eV": 0.78, "0 to 1.5 eV": 0.73}, "shares_at_the_fermi_level_percent": {"Hf 5d": 77, "Pt 5d": 6, "the rest": 18}, "states_at_the_fermi_level_per_eV_per_atom_of_its_element": {"Hf 5d": 0.99, "Pt 5d": 0.17}}, "ground_state": {"method": "r²SCAN", "program": "our DFT code", "energy_above_hull_meV_per_atom": 33, "magnetic_order": "none"}, "notes_on_the_results": {"notes": ["Within 1.5 eV of the Fermi level the density of states, per eV and atom and averaged over about 0.1 eV, is highest (1.57) at −0.60 eV. It stays above half of that from −0.88 to −0.23 eV. Within 1.5 eV of the Fermi level it is lowest (0.31) at +1.05 eV."]}, "run_times": {"this_property": ["Our DFT code, r²SCAN single point with density of states (20 atoms, 150 k-points, 972-point k-mesh for the density of states): 5.6 min on 16 vCPUs (Intel Xeon)."]}}